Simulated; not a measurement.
{"material": "amorphous SiO₂/largely crystalline HfO₂ with an oxide layer of 50% Mo and 50% Y", "family": "dipole layers between amorphous silica and largely crystalline hafnia", "design": {"dopant": "Y", "codopant": "Mo", "share": 50}, "added_cations_1e14_per_cm2": {"Mo": 3.63, "Y": 3.63}, "method": "Learned potentials made this structure. NEP89 quenched the two films, and PET-MAD relaxed them, and then, with every mass set to 25 u, melted the middle of the stack at 5000 K, held it at 3200 K for 4.5 ps, cooled it to 1400 K in 9 ps and then to 100 K, and relaxed it. r²SCAN at 500 eV (PAW, Γ point, dipole correction) then relaxed it for up to 12 steps, towards 0.12 eV/Å. Atoms tagged 0 stayed where the potentials put them, and those tagged 2 moved as one body. The undoped stacks' and crystalline oxides' values were calculated beforehand in the DFT code, with the same PAW files. A threshold shift is the vacuum step of a blank, which is the same stack with a layer of HfO₂, less this stack's.", "check_against_measurements": "This method missed its check: for six elements, differences between mean shifts were 0.32 V off, where 0.25 was allowed and predicting no change gives 0.44. That supports a large change's direction, and not its size. The other quantities are unchecked. No measured shift was compared for Mo. Measured with Y alone, in other stacks: −0.14 V for 0.1 nm of its oxide, and −0.22 V for 0.7 nm (Zheng et al., IEEE Transactions on Electron Devices, 2022).", "limits": "There is no silicon channel, gate metal or fixed charge, and the layer was put at the interface by hand. The potentials have no explicit long-range electrostatics. PET-MAD's energies favour large dipoles more than r²SCAN's do, so it probably exaggerates differences between layers. The slab's free faces can set its gap. The melt's height is fixed by an assumed volume for each oxide, which the added thickness mostly repeats.", "note": "This is one small glass. Its step scatters from glass to glass by 0.6 to 1.2 V, depending on the layer, so only the mean of many is a prediction. A state's shares are as the DFT code divides it among the atoms, and another division would give other shares.", "zero_of_the_shifts": "The blank only adds HfO₂ to HfO₂, which should shift nothing, yet its vacuum step lies 0.26 ± 0.05 V from that of the stack with no layer, for an unknown cause. So the zero of these shifts is unsure by about that much, and those from the blank were mostly more negative than the measured ones. This layer's mean shift is negative from the blank and positive from the stack with no layer, so the calculation doesn't show which way it moves a threshold.", "threshold_shift_of_all_cells_V": {"mean": -0.226, "standard_error": 0.074, "cells": 128, "mean_from_the_stack_with_no_layer": 0.039}, "r2SCAN": {"vacuum_step_hafnia_less_silica_eV": -1.968, "slab_gap_eV": 2.285, "highest_filled_state_shares": {"Si": 0.04, "O": 0.95, "Hf": 0.01, "Y": 0.0, "Mo": 0.0}, "lowest_empty_state_shares": {"Si": 0.02, "O": 0.37, "Hf": 0.02, "Y": 0.0, "Mo": 0.59}, "threshold_shift_V": 0.173, "largest_force_left_eV_per_angstrom": 0.477, "dopants": {"Mo": {"effective_coordination_number": 4.01, "oxygen_bond_angstrom": 1.798, "share_of_its_oxygens_on_Si": 0.17, "share_of_its_oxygens_on_Hf": 0.56}, "Y": {"effective_coordination_number": 5.61, "oxygen_bond_angstrom": 2.317, "share_of_its_oxygens_on_Si": 0.11, "share_of_its_oxygens_on_Hf": 0.79}}, "Si_O_Si_bridges": 45, "oxygens_on_one_Si": 7, "O_O_bonds": 0}, "structure_from_the_learned_potentials": {"cell_angstrom": [10.5, 10.5, 30.0], "elements": "Si O O Si O O Si O O O O O O O O O O O Si Si O Si O O O O Si Si O O Si O O Si Si O Si O Si Si O O O O Si Si O O O O O O O Si Si O O O Si Si Si O O Si O O O Si O O O Si O O O O Hf O O O O Hf O O O O Hf O O O O O O Hf O Hf O O Hf O O O O Hf Hf Hf Hf Hf O Hf Hf Hf Hf O Hf Hf Hf O Hf O O O O Hf O Hf O O O O O O O O O O Hf O O Hf O Hf O O O O O Y O O O Mo O O Mo O O O Mo O O O Mo O O Y O Y O Y", "tags": "00100110100011011001000010011011101100100111100001101101110010010111010111121121111211222212122221221222112121112122112211122111221212221122211211111111111111111111111111", "positions_angstrom": [[9.808, 4.388, 6.039], [6.827, 3.411, 7.833], [8.867, 9.31, 15.098], [0.954, 9.727, 6.487], [6.502, 7.398, 5.491], [4.894, 6.725, 9.911], [2.966, 4.488, 9.199], [2.878, 5.903, 8.395], [8.59, 7.69, 9.802], [0.759, 0.532, 5.501], [5.803, 4.938, 6.043], [9.678, 7.114, 7.495], [3.29, 4.804, 10.777], [4.464, 1.051, 11.622], [9.866, 4.404, 7.654], [3.032, 8.348, 9.246], [9.553, 1.309, 12.247], [4.779, 7.23, 7.328], [6.358, 0.833, 6.475], [8.768, 0.321, 11.226], [8.28, 4.0, 5.645], [10.03, 7.358, 5.931], [0.396, 3.266, 5.546], [7.738, 0.859, 7.373], [6.337, 4.499, 10.102], [0.888, 8.255, 5.805], [6.811, 3.658, 6.236], [9.692, 7.902, 11.014], [2.546, 9.856, 11.326], [4.859, 0.7, 7.191], [10.47, 4.269, 9.141], [3.108, 7.266, 11.691], [6.176, 2.963, 12.224], [3.263, 0.778, 7.625], [5.823, 3.391, 9.065], [1.039, 1.075, 13.952], [3.914, 7.117, 8.671], [10.159, 9.804, 7.509], [5.967, 1.601, 11.34], [6.037, 6.415, 6.686], [4.265, 3.652, 8.652], [9.619, 6.653, 12.044], [5.987, 1.944, 9.76], [1.534, 3.763, 9.037], [4.184, 6.098, 11.246], [0.844, 1.93, 6.351], [7.196, 6.24, 7.845], [6.655, 10.052, 5.494], [10.175, 5.834, 5.365], [9.558, 4.072, 18.899], [9.595, 3.553, 10.325], [2.39, 1.992, 6.914], [0.739, 8.182, 10.58], [3.045, 0.813, 10.864], [7.415, 8.677, 5.888], [9.151, 9.298, 11.698], [5.614, 10.208, 17.043], [3.166, 0.932, 9.251], [9.21, 0.554, 8.02], [8.287, 7.394, 8.263], [1.381, 7.612, 16.038], [6.299, 2.237, 5.63], [8.869, 8.301, 5.244], [2.327, 8.37, 10.731], [10.222, 1.77, 7.551], [8.059, 4.797, 12.025], [7.163, 0.535, 11.6], [6.521, 4.482, 11.706], [7.6, 8.695, 7.53], [9.05, 0.485, 9.633], [2.43, 9.941, 7.155], [9.587, 5.035, 11.341], [7.775, 7.747, 17.126], [1.463, 2.804, 19.079], [6.119, 4.565, 21.153], [6.236, 8.992, 24.745], [1.912, 0.623, 15.784], [5.482, 6.101, 16.383], [2.738, 8.995, 24.747], [4.158, 2.363, 19.635], [6.127, 7.555, 20.855], [9.658, 6.061, 18.166], [1.043, 9.666, 19.175], [4.482, 6.589, 22.743], [9.727, 5.349, 21.178], [10.06, 4.657, 16.534], [4.481, 2.592, 24.319], [9.734, 6.553, 24.704], [0.984, 9.314, 22.934], [2.734, 3.74, 24.757], [7.697, 9.826, 19.1], [6.232, 1.299, 24.69], [2.686, 5.07, 21.14], [2.735, 10.429, 23.214], [0.977, 1.344, 22.734], [6.236, 10.43, 23.217], [4.48, 1.339, 22.733], [10.02, 3.064, 14.384], [9.736, 10.433, 23.22], [9.736, 8.997, 24.752], [10.192, 2.718, 21.021], [4.485, 9.312, 22.928], [7.985, 1.343, 22.738], [4.486, 7.846, 24.324], [0.773, 1.073, 20.471], [8.094, 0.793, 20.384], [0.982, 2.591, 24.324], [3.278, 2.774, 17.863], [6.229, 3.74, 24.747], [0.873, 4.325, 20.472], [8.067, 4.411, 20.417], [10.446, 2.726, 17.505], [7.987, 7.846, 24.324], [3.227, 4.672, 16.992], [6.233, 5.18, 23.223], [2.733, 5.181, 23.229], [4.371, 6.595, 20.579], [10.368, 5.687, 9.962], [0.985, 7.848, 24.329], [9.732, 1.301, 24.694], [1.126, 6.499, 14.887], [2.582, 0.265, 21.015], [1.692, 2.596, 16.509], [9.734, 5.183, 23.23], [7.988, 6.592, 22.742], [10.19, 5.156, 14.542], [9.78, 10.352, 21.139], [6.177, 0.552, 21.093], [7.985, 4.066, 22.937], [7.988, 9.314, 22.932], [4.915, 7.728, 18.627], [2.735, 6.552, 24.7], [9.303, 7.808, 19.35], [2.73, 1.298, 24.685], [0.984, 4.067, 22.942], [6.238, 6.55, 24.694], [7.062, 7.864, 19.2], [9.677, 1.235, 18.886], [4.48, 4.063, 22.932], [7.983, 2.594, 24.324], [9.732, 3.742, 24.756], [5.385, 2.492, 21.04], [4.473, 5.281, 19.032], [0.98, 6.594, 22.746], [5.047, 2.48, 16.815], [7.707, 5.842, 19.062], [10.246, 0.922, 16.4], [9.715, 9.608, 17.877], [2.775, 7.362, 16.9], [0.839, 6.003, 19.253], [2.974, 0.708, 17.588], [4.158, 6.164, 17.422], [2.869, 7.874, 20.445], [1.903, 1.886, 11.444], [5.374, 0.961, 15.907], [2.245, 3.394, 13.663], [0.053, 7.549, 16.997], [3.847, 0.669, 14.961], [0.976, 2.612, 12.909], [1.49, 9.194, 15.678], [6.348, 8.212, 14.61], [0.178, 4.44, 12.511], [7.835, 7.874, 15.315], [8.556, 6.304, 14.715], [6.896, 1.162, 14.994], [0.66, 7.837, 20.644], [5.382, 5.571, 12.235], [3.306, 9.667, 19.221], [7.243, 2.595, 19.998], [9.1, 1.017, 14.386]]}, "structure_after_r2SCAN": {"cell_angstrom": [10.5, 10.5, 30.0], "elements": "Si O O Si O O Si O O O O O O O O O O O Si Si O Si O O O O Si Si O O Si O O Si Si O Si O Si Si O O O O Si Si O O O O O O O Si Si O O O Si Si Si O O Si O O O Si O O O Si O O O O Hf O O O O Hf O O O O Hf O O O O O O Hf O Hf O O Hf O O O O Hf Hf Hf Hf Hf O Hf Hf Hf Hf O Hf Hf Hf O Hf O O O O Hf O Hf O O O O O O O O O O Hf O O Hf O Hf O O O O O Y O O O Mo O O Mo O O O Mo O O O Mo O O Y O Y O Y", "tags": "00100110100011011001000010011011101100100111100001101101110010010111010111121121111211222212122221221222112121112122112211122111221212221122211211111111111111111111111111", "positions_angstrom": [[9.808, 4.388, 6.039], [6.827, 3.411, 7.833], [9.193, 9.011, 14.936], [0.954, 9.727, 6.487], [6.502, 7.398, 5.491], [4.889, 6.72, 9.913], [2.962, 4.485, 9.194], [2.878, 5.903, 8.395], [8.592, 7.662, 9.806], [0.759, 0.532, 5.501], [5.803, 4.938, 6.043], [9.678, 7.114, 7.495], [3.291, 4.797, 10.771], [4.492, 0.989, 11.613], [9.866, 4.404, 7.654], [3.017, 8.334, 9.253], [9.627, 1.244, 12.198], [4.779, 7.23, 7.328], [6.358, 0.833, 6.475], [8.774, 0.28, 11.205], [8.28, 4.0, 5.645], [10.03, 7.358, 5.931], [0.396, 3.266, 5.546], [7.738, 0.859, 7.373], [6.309, 4.484, 10.109], [0.888, 8.255, 5.805], [6.811, 3.658, 6.236], [9.685, 7.856, 11.022], [2.557, 9.827, 11.332], [4.859, 0.7, 7.191], [10.472, 4.249, 9.128], [3.109, 7.249, 11.7], [6.14, 2.944, 12.231], [3.263, 0.778, 7.625], [5.82, 3.381, 9.061], [1.177, 0.899, 13.826], [3.914, 7.117, 8.671], [10.159, 9.804, 7.509], [5.974, 1.586, 11.334], [6.037, 6.415, 6.686], [4.265, 3.652, 8.652], [9.594, 6.597, 12.037], [5.996, 1.934, 9.758], [1.537, 3.746, 9.037], [4.183, 6.088, 11.247], [0.844, 1.93, 6.351], [7.196, 6.24, 7.845], [6.655, 10.052, 5.494], [10.175, 5.834, 5.365], [9.719, 3.785, 18.689], [9.534, 3.531, 10.259], [2.39, 1.992, 6.914], [0.733, 8.156, 10.622], [3.079, 0.764, 10.846], [7.415, 8.677, 5.888], [9.128, 9.257, 11.708], [5.39, 9.739, 17.348], [3.192, 0.907, 9.245], [9.21, 0.554, 8.02], [8.287, 7.394, 8.263], [1.546, 7.393, 15.816], [6.299, 2.237, 5.63], [8.869, 8.301, 5.244], [2.324, 8.343, 10.74], [10.222, 1.77, 7.551], [8.036, 4.753, 12.006], [7.193, 0.548, 11.623], [6.493, 4.461, 11.708], [7.6, 8.695, 7.53], [9.046, 0.445, 9.626], [2.43, 9.941, 7.155], [9.555, 4.975, 11.308], [7.83, 7.657, 16.896], [1.646, 2.581, 18.876], [6.216, 4.359, 20.829], [6.382, 8.695, 24.475], [2.113, 0.425, 15.653], [5.699, 5.944, 15.844], [2.884, 8.698, 24.477], [4.304, 2.015, 19.461], [6.184, 7.298, 20.538], [9.888, 5.782, 17.986], [1.241, 9.411, 18.941], [4.628, 6.292, 22.473], [9.85, 5.048, 20.922], [10.347, 4.445, 16.395], [4.627, 2.294, 24.049], [9.88, 6.256, 24.434], [1.13, 9.017, 22.664], [2.88, 3.443, 24.487], [7.907, 9.548, 18.869], [6.378, 1.002, 24.42], [2.866, 4.757, 20.885], [2.881, 10.132, 22.944], [1.123, 1.046, 22.464], [6.382, 10.133, 22.947], [4.626, 1.042, 22.463], [10.052, 2.826, 14.371], [9.882, 10.136, 22.95], [9.882, 8.7, 24.482], [10.333, 2.415, 20.791], [4.631, 9.015, 22.658], [8.131, 1.046, 22.468], [4.632, 7.548, 24.054], [0.926, 0.791, 20.216], [8.26, 0.518, 20.135], [1.128, 2.294, 24.054], [3.489, 2.758, 17.718], [6.375, 3.443, 24.477], [1.018, 4.03, 20.27], [8.209, 4.132, 20.155], [10.646, 2.494, 17.282], [8.133, 7.549, 24.054], [3.668, 4.278, 16.289], [6.379, 4.883, 22.953], [2.879, 4.884, 22.959], [4.534, 6.106, 20.168], [10.399, 5.649, 9.982], [1.131, 7.55, 24.059], [9.878, 1.004, 24.424], [1.235, 6.347, 14.628], [2.73, -0.046, 20.797], [1.906, 2.424, 16.338], [9.88, 4.886, 22.96], [8.134, 6.294, 22.472], [10.327, 4.955, 14.421], [9.94, 10.066, 20.881], [6.329, 0.245, 20.826], [8.131, 3.768, 22.667], [8.135, 9.017, 22.662], [5.263, 6.898, 18.288], [2.881, 6.255, 24.43], [9.501, 7.528, 19.137], [2.876, 1.001, 24.415], [1.13, 3.77, 22.672], [6.384, 6.253, 24.424], [7.282, 7.561, 18.982], [9.854, 0.969, 18.664], [4.626, 3.766, 22.662], [8.129, 2.297, 24.054], [9.878, 3.445, 24.486], [5.54, 2.187, 20.818], [4.238, 4.672, 18.561], [1.126, 6.297, 22.476], [5.296, 2.099, 16.872], [7.907, 5.571, 18.793], [10.474, 0.671, 16.231], [9.904, 9.347, 17.651], [2.973, 7.003, 16.566], [1.039, 5.709, 19.064], [3.075, 0.534, 17.446], [4.379, 5.809, 16.892], [3.156, 7.543, 20.025], [1.947, 1.853, 11.387], [5.468, 0.493, 16.109], [2.176, 3.367, 13.637], [0.263, 7.285, 16.831], [4.106, 0.352, 14.928], [0.991, 2.463, 12.864], [1.689, 8.986, 15.561], [6.613, 8.114, 14.295], [0.123, 4.294, 12.446], [8.018, 7.678, 15.106], [8.678, 6.032, 14.67], [7.09, 0.543, 15.358], [0.952, 7.601, 20.355], [5.371, 5.559, 12.242], [3.563, 9.525, 19.012], [7.39, 2.322, 19.79], [9.236, 0.737, 14.324]]}, "run_times": ["melt and quench of 2 cells with the learned potential PET-MAD, 64 runs (170 atoms): 2,051 to 5,493 s each on 4 vCPUs (AMD EPYC, Intel Xeon).", "r²SCAN relaxation, 128 runs (170 atoms): 131 to 1,350 s each on 16 vCPUs (AMD EPYC, Intel Xeon).", "HSE06 single point, 4 runs (170 atoms): 487 to 845 s each on 16 vCPUs (AMD EPYC, Intel Xeon)."]}